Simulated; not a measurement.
{"title": "the first reaction of H₂O₂ near the Ge–Si dimer bond of (*Ge)(*Si)(*SiH)GeH, on Si₀.₅Ge₀.₅(100)-(2×1), with one H on each dimer atom, at site 5", "sort": "an etchant's first reaction at a bond", "process": "chemical etching, by neutral molecules or atoms in a vacuum, with no ions, light or solvent", "equation": "the surface + H₂O₂(g) → H₂O (near the surface, with no covalent bond to it) + O (on a further Ge50 and a further Si53), with the surface's Ge50–Si53 parted", "notation": "A star marks an atom that is bound to the rest of the solid, a dot a dangling bond, and (g) one molecule or atom in the gas.", "surface": "Si₀.₅Ge₀.₅(100)-(2×1), with one H on each dimer atom.", "molecules": ["H₂O₂, hydrogen peroxide"], "method": {"slab": "The slab was cut from the bulk crystal, with 7 atomic layers and an H-capped back. The lowest 2 layers and their H are held. For this record DFT relaxed all but the 32 held atoms of the slab's 80 (Ge₂₈Si₂₈H₂₄), in a periodic cell of 11.07 by 11.07 Å at 90° (1.22 nm²) that is 25 Å high. The cell's sides and the held atoms' places were set beforehand, with our DFT code, another plane-wave PAW code.", "dft": "Plane-wave PAW DFT in VASP 6.6.1, with a cutoff of 500 eV, a 2×2 mesh of k-points shifted from Γ by 0.5 and 0.5 of a step, Gaussian smearing of 0.01 eV and a dipole correction. Each gas is one molecule in a box, at the same cutoff. The PAW datasets are VASP's Ge_GW, Ge_d, H_GW, O_GW_new and Si, whose projectors are applied in real space on slabs. Of an element's two, the one with the d shell as valence is for its atoms in the bonds that the search named, those that leave, those bound to N, O or F before the step, and a gas's. Structures were converged on r²SCAN+rVV10's own forces, to 0.03 eV/Å unless a doubt says otherwise, by our optimiser, in which a learned potential only chooses the next point. Each energy is then a single point from a fresh start, with its total moment held at a whole number. Where a closed shell on a slab had orbitals that polarise easily, or a narrow gap, a start with opposed moments was tried too, and a triplet if that won, if the gap was narrow or, in r²SCAN+rVV10, if one atom had filled and empty levels close together. A molecule with a small gap was tried at other total moments. Other methods began from r²SCAN+rVV10's moments, and on a slab kept an open shell's total. The lowest state is given, and that search can miss a lower one. The values in HSE06-D3(BJ), rev-vdW-DF2 and RPBE are such single points on r²SCAN+rVV10's structures, and not those methods' own minima or saddles. RPBE has no dispersion term, so can put a state that dispersion binds, as it does a large adsorbed molecule, far too high. Short launches in RPBE start each run, seed its spins, and print the charges of r²SCAN+rVV10's orbitals, which they then hold still. Their energies and forces, of which VASP can warn, aren't used. HSE06's exact exchange is on VASP's coarser grid (PRECFOCK = Fast), which by an estimate puts about 1% of such cases off by 0.02 to 0.05 eV, or over 10% of a small value.", "search": "Paths were searched with the potential PET-MAD (PET-MAD-S 1.6, learned from r²SCAN without spin), with D3(BJ) added. From 3 choices of reacting atoms it relaxed 112 poses with the bonds half made, tried to climb from 20 of them to saddles, and drove the bonds from 10 other starts, and found 15 paths, repeats included. The choices were of these sorts: end on; side on. 6 of the lowest paths were then tried in DFT. The record gives one that runs downhill from the gas if there is one, and otherwise the lowest, preferring those without side reactions. Each saddle has a negative curvature in DFT, and was followed down on both sides. A lower path, or another reaction altogether, may exist. Any barrier between the gas and the path's start wasn't searched for in DFT. Beside those counts, a second search from 40 new starts, with another learned potential, offered DFT no further path. Paths that begin after some other reaction were refused. DFT also relaxed an adsorbed form that an earlier search had met on this surface, for this step or another. That gave the adsorbed complex.", "zero_point_terms": "They are harmonic, from the vibrations of 12 atoms at and around the reacting bonds, with all the others held. DFT's are from central differences of 0.03 Å, which soften the turning of an X–H, so that a free H₂'s or HF's reads up to about 200i cm⁻¹. "}, "known_errors": ["Where 17 saddles from the same search were set against experiments, mostly for small molecules on silicon and metals, r²SCAN+rVV10's energy from the gas was off by 0.38 eV on average (70% of their mean size), and too low in 16. Against seven measured activation energies of eliminations from silanes, halodisilanes and germanes in the gas, r²SCAN+rVV10 with zero-point terms was off by 0.18 eV on average (8%), and missed our mark on the changes between like reactions (0.28 eV off, or about 100% of their mean size). On those molecules ωB97M-V (7%) and CCSD(T) (5%) met our marks. The highest step of one atom's removal didn't predict the measured activation energies of eight whole etches of Si and SiO₂, and missed our mark. Three of those, all by halogens or their atoms, had a stage for which no path to a stable product was found, and the other five were off by 0.8 eV on average (about 80%). These checks, and any counts of repeated searches, are from calculations in our DFT code, another code. The quickest 26 of 28 steps that were searched afresh in both codes had the same sort of outcome, though in one a search found only a part of the path. Their r²SCAN+rVV10 barriers and other energies differed by a mean 0.018 eV (under 2%), and by at most 0.05 eV but for two reaction energies (0.13 and 0.28 eV), whose searches probably found different products. The other 2 weren't compared.", "In a random 44 steps with a whole barrier, a harder search from another seed moved that by a mean 0.04 eV (3%), and lowered no highest saddle by over 0.05 eV, but in two it found only a barrier 0.3 or 0.5 eV (5 or 48%) higher. Of eight with a partial or stray path, it lowered one by 1.05 eV (75% of those barriers' mean). Of 11 with no barrier, it gave a saddle in one. ", "Energies are electronic ones, extrapolated to no smearing, with no zero-point, thermal or entropy terms and no spin–orbit coupling. They hold for this slab and coverage, and the slab's size wasn't varied for this case.", "Only this bond was searched, so the etchant may react more easily at another. "], "doubts": ["The alloy is one random arrangement, with each layer half Ge and every dimer Si–Ge, whereas Ge gathers at a real face.", "Some of these results are doubtful; see the notes after them."], "reacting_bonds": {"mechanism_searched": "A search for the cleavage of just this bond found no path from the whole etchant and surface. So this one asked only for one O–O bond's parting beside it, and the equation tells what followed.", "how_the_search_began": "side on", "bonds_to_break": ["O81–O82"], "pairs_that_the_search_drew_together": ["Ge54–O81", "Si55–O82"], "bonds_free_to_break_or_stay": ["Ge54–Si55"]}, "outcome": "One saddle was found on the path.", "values": [{"quantity": "barrier"}, {"quantity": "saddle's energy from the gas"}, {"quantity": "reverse barrier"}, {"quantity": "largest rise"}, {"quantity": "adsorption energy", "definition": "The energy of the adsorbed complex less that of the reactants apart. It's negative where the gas binds, before it reacts. Only places near the reacting sites were searched.", "eV": {"r²SCAN+rVV10": -0.33, "HSE06-D3(BJ)": -0.28, "rev-vdW-DF2": -0.3, "RPBE": 0.11}, "agreement": "The slab's 3 methods with dispersion agree on the sign, and span 0.05 eV, or 15% of r²SCAN+rVV10's value. RPBE, without dispersion, has the opposite sign to r²SCAN+rVV10.", "zero_point_term_to_add_eV": {"r²SCAN+rVV10": 0.03}}, {"quantity": "reaction energy", "definition": "The energy of the path's end less that of the reactants apart. It's negative where the step releases energy. The product is the minimum in which this path ends, and may not be the lowest.", "eV": {"r²SCAN+rVV10": -4.74, "HSE06-D3(BJ)": -4.55, "rev-vdW-DF2": -4.44, "RPBE": -3.91}, "agreement": "The slab's 3 methods with dispersion agree on the sign, and span 0.30 eV, or 6% of r²SCAN+rVV10's value. RPBE, without dispersion, has the same sign as r²SCAN+rVV10.", "zero_point_term_to_add_eV": {"r²SCAN+rVV10": 0.01}}], "states": {"about": "All of these are r²SCAN+rVV10's, unless a key names another method. An atom's number is its place in the cell, and a bonded neighbour is any atom within about 1.3 times the sum of the covalent radii, which at a saddle can be a mere contact. Energies count from the surface before the step, with any arriving gas far away. An imaginary wavenumber is from DFT's curvature along a direction that the optimiser's model gave, so its size is roughly a lower limit. Stiff vibrations are the harmonic ones above 1300 cm⁻¹, of the atoms around the reacting bonds alone. A slab's gap and edges are those of the whole thin slab at its k-points, surface states and underside included, so they aren't the material's own. Those points omit Γ, so they can overstate even the slab's gap, and serve only to compare states. Where a molecule has no bound empty level, its LUMO is a state of its box. The dipole is the whole cell's, and is positive where its positive end is on top. Bader's charges are left out where their basins were doubtful, and on a slab with covalent bonds between like atoms, where their signs can mislead. Hirshfeld's are on another scale, and are usually several times smaller. ", "in_order": [{"state": "the surface before the step", "is": "a minimum", "lengths_Å": {"Ge54–Si55": 2.46}, "stiff_vibrations_per_cm": [2058, 2155], "bonded_neighbours_Å": {"Ge54": "H78 1.54, Si43 2.40, Si55 2.46, Ge46 2.44", "Si55": "H79 1.49, Si47 2.35, Si48 2.36, Ge54 2.46"}, "hirshfeld_charges_e": {"Ge54": 0.06, "Si55": 0.07}, "gap_eV": {"r²SCAN+rVV10": 1.68, "HSE06-D3(BJ)": 2.07}, "band_edges_from_the_vacuum_eV": {"r²SCAN+rVV10": {"highest_filled": -5.06, "lowest_empty": -3.38}, "HSE06-D3(BJ)": {"highest_filled": -5.26, "lowest_empty": -3.19}}, "dipole_e_Å": 0.01}, {"state": "the arriving gas", "is": "a molecule of H₂O₂", "lengths_Å": {"O81–O82": 1.45}, "stiff_vibrations_per_cm": [1326, 1430, 3721, 3733], "bonded_neighbours_Å": {"O81": "H83 0.97, O82 1.45", "O82": "H84 0.97, O81 1.45"}, "hirshfeld_charges_e": {"O81": -0.16, "O82": -0.16}, "homo_lumo_gap_eV": {"r²SCAN+rVV10": 5.91, "HSE06-D3(BJ)": 7.35}}, {"state": "the adsorbed complex", "is": "a minimum off the path, the lowest that was found with the gas whole, which may lie at another site", "energy_eV": -0.33, "lengths_Å": {"O81–O82": 1.45, "H84–H80": 1.81, "H83–H77": 2.04}, "stiff_vibrations_per_cm": [1345, 1415, 2072, 2154, 3590, 3648], "bonded_neighbours_Å": {"H77": "Si53 1.50", "H80": "Ge56 1.56", "O81": "H83 0.97, O82 1.45", "O82": "H84 0.97, O81 1.45", "H83": "O81 0.97", "H84": "O82 0.97"}, "hirshfeld_charges_e": {"H77": -0.07, "H80": -0.06, "O81": -0.13, "O82": -0.15, "H83": 0.13, "H84": 0.12}, "gap_eV": {"r²SCAN+rVV10": 1.68, "HSE06-D3(BJ)": 2.07}, "dipole_e_Å": -0.07}, {"state": "the path's start", "is": "a minimum", "energy_eV": -0.27, "lengths_Å": {"O81–O82": 1.45, "Ge54–O81": 3.72, "Si55–O82": 3.46, "Ge54–Si55": 2.45}}, {"state": "the saddle", "is": "a saddle", "energy_eV": 0.4, "lengths_Å": {"O81–O82": 1.71, "Ge54–O81": 3.64, "Si55–O82": 3.7, "Ge54–Si55": 2.45}, "imaginary_wavenumber_per_cm": 364, "stiff_vibrations_per_cm": [2005, 2157, 3644, 3695], "bonded_neighbours_Å": {"Ge54": "H78 1.55, Si43 2.39, Si55 2.45, Ge46 2.45", "Si55": "H79 1.49, Si47 2.35, Si48 2.36, Ge54 2.45", "O81": "H83 0.97", "O82": "H84 0.97, Si53 1.96"}, "hirshfeld_charges_e": {"Ge54": 0.05, "Si55": 0.07, "O81": -0.2, "O82": -0.09}, "gap_eV": {"r²SCAN+rVV10": 0.94, "HSE06-D3(BJ)": 1.45}, "dipole_e_Å": -0.09, "other_bonds_since_the_reactants": "Si53–O82 formed"}, {"state": "the path's end", "is": "a minimum", "energy_eV": -4.74, "lengths_Å": {"O81–O82": 2.79, "Ge54–O81": 3.44, "Si55–O82": 4.33, "Ge54–Si55": 2.46}, "stiff_vibrations_per_cm": [1623, 2092, 2191, 3581, 3845], "bonded_neighbours_Å": {"Ge54": "H78 1.53, Si43 2.40, Si55 2.46, Ge46 2.45", "Si55": "H79 1.49, Si47 2.35, Si48 2.36, Ge54 2.46", "O81": "H83 0.96, H84 0.97", "O82": "Si53 1.65, Ge50 1.85"}, "hirshfeld_charges_e": {"Ge54": 0.07, "Si55": 0.08, "O81": -0.29, "O82": -0.3}, "gap_eV": {"r²SCAN+rVV10": 1.67, "HSE06-D3(BJ)": 2.07}, "dipole_e_Å": 0.07, "other_bonds_since_the_reactants": "Ge50–O82, Si53–O82 and O81–H84 formed, and Ge50–Si53 and O82–H84 parted"}]}, "structures": {"about": "Positions in Å of the reacting groups and the atoms that hold them, with the vacuum along +z. The minima and saddles are r²SCAN+rVV10's. The slab is periodic in its plane, so two bonded atoms may be printed a cell apart.", "the path's start": "Si43 4.09 9.78 13.83; Ge46 1.28 6.98 13.95; Si47 -1.29 9.61 13.93; Si48 1.46 12.36 13.83; Ge50 -2.27 7.77 15.14; Si53 -0.55 6.05 15.18; Ge54 2.27 8.88 15.11; Si55 0.51 10.60 15.08; H78 2.72 8.55 16.55; H79 0.18 11.03 16.47; O81 0.84 8.77 18.54; O82 -0.20 8.36 17.61; H83 1.59 8.85 17.93; H84 -0.77 9.14 17.62", "the saddle": "Si43 4.10 9.80 13.82; Ge46 1.30 6.95 13.99; Si47 -1.28 9.61 13.94; Si48 1.45 12.36 13.83; Ge50 -2.34 7.81 15.13; Si53 -0.42 6.00 15.36; Ge54 2.29 8.90 15.10; Si55 0.52 10.59 15.09; H78 2.76 8.62 16.55; H79 0.19 10.99 16.49; O81 0.83 7.31 18.02; O82 -0.30 7.39 16.74; H83 1.45 7.94 17.62; H84 -1.05 7.32 17.36", "the path's end": "Si43 4.07 9.77 13.84; Ge46 1.31 6.97 13.97; Si47 -1.27 9.66 13.93; Si48 1.46 12.34 13.82; Ge50 -2.58 8.08 15.18; Si53 -0.31 5.79 15.26; Ge54 2.27 8.88 15.16; Si55 0.53 10.61 15.12; H78 2.71 8.55 16.59; H79 0.18 11.08 16.48; O81 -0.03 8.46 17.68; O82 -1.42 6.83 15.90; H83 -0.32 8.52 18.60; H84 -0.61 7.79 17.27"}, "notes_on_the_results": {"doubts": ["By the path's end, Ge50–Si53 and O82–H84 parted too. The search didn't ask for that, and the energies include it."]}, "run_times": ["search for the step's paths with the learned potential PET-MAD and D3(BJ), 2 runs (84 atoms): 1,801 to 4,607 s each on 16 vCPUs (AMD EPYC, Intel Xeon).", "starts for a second search with the learned potential PET-MAD and D3(BJ), 2 runs (84 atoms): 206 to 311 s each on 8 vCPUs (AMD EPYC, Intel Xeon).", "searches for saddles and their ends with a learned potential, and not DFT, 2 runs (84 atoms): 134 to 230 s each on one shared H100.", "search for the lowest product with the learned potential PET-MAD and D3(BJ) (84 atoms): 331 s on 16 vCPUs (AMD EPYC).", "r²SCAN+rVV10 relaxation in VASP, with the learned potential PET-MAD choosing the steps, 9 runs (80 to 84 atoms): 278 to 970 s each on 32 vCPUs (AMD EPYC, Intel Xeon).", "r²SCAN+rVV10 single point in VASP, after a rough start in RPBE, 12 runs (80 to 84 atoms): 223 to 1,084 s each on 32 vCPUs (AMD EPYC, Intel Xeon).", "r²SCAN+rVV10 relaxation of a molecule in VASP, with the learned potential PET-MAD choosing the steps (4 atoms): 272 s on 8 vCPUs (AMD EPYC).", "r²SCAN+rVV10 single point of a molecule in VASP, after a rough start in RPBE (4 atoms): 99 s on 8 vCPUs (AMD EPYC).", "rev-vdW-DF2 single point of a molecule in VASP, after a rough start in RPBE (4 atoms): 37 s on 8 vCPUs (AMD EPYC).", "RPBE single point of a molecule in VASP, after a rough start in RPBE (4 atoms): 22 s on 8 vCPUs (AMD EPYC).", "HSE06-D3(BJ) single point of a molecule in VASP, after a rough start in RPBE (4 atoms): 30 s on 8 vCPUs (AMD EPYC).", "rev-vdW-DF2 single point in VASP, after a rough start in RPBE, 5 runs (80 to 84 atoms): 285 to 699 s each on 16 vCPUs (AMD EPYC, Intel Xeon).", "RPBE single point in VASP, after a rough start in RPBE, 5 runs (80 to 84 atoms): 142 to 830 s each on 16 vCPUs (AMD EPYC, Intel Xeon).", "HSE06-D3(BJ) single point in VASP, after a rough start in RPBE, 5 runs (80 to 84 atoms): 1,075 to 7,692 s each on 32 vCPUs (AMD EPYC, Intel Xeon).", "r²SCAN+rVV10 force constants by finite differences in VASP, 5 runs (80 to 84 atoms): 3,660 to 12,601 s each on 32 vCPUs (AMD EPYC, Intel Xeon).", "r²SCAN+rVV10 force constants by finite differences in VASP (4 atoms): 442 s on 8 vCPUs (AMD EPYC).", "r²SCAN+rVV10 search for saddles and their ends in VASP, with the learned potential PET-MAD choosing the steps (84 atoms): 9,678 s on 32 vCPUs (AMD EPYC).", "search for open lines to the bond with the learned potential PET-MAD and D3(BJ) (84 atoms): 450 s on 16 vCPUs (Intel Xeon).", "r²SCAN+rVV10 search for a direct attack in VASP, with the learned potential PET-MAD choosing the steps, 2 runs (84 atoms): 4,588 to 6,061 s each on 32 vCPUs (Intel Xeon).", "search for an intact product with the learned potential PET-MAD and D3(BJ) (84 atoms): 448 s on 16 vCPUs (AMD EPYC)."]}